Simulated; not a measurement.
{"material": "amorphous ZrO₂", "defect": "interstitial Cl", "method": "These results are calculated by density functional theory, in the hybrid HSE06 unless a key names another functional. The film is modelled by 6 periodic cells, with no surface, which were chosen from 12 for a low energy and a wide gap. First the learned potential PET-MAD-S 1.6 quenched them from the melt at about 70 K/ps, with springs to keep hot anions from pairing. r²SCAN then aged each by keeping whichever of over 100 local disturbances lowered it, and r²SCAN+rVV10 relaxed it to zero stress. Plain r²SCAN then relaxed its atoms once more. Each site is a random hollow of a cell. The film only relaxes about the defect, and isn't melted or annealed with it, so an impurity that was there during growth may be bonded otherwise. The search can move the defect by a bond or more, and to another place at each charge. Our plane-wave PAW DFT code relaxed each charge at fixed volume and spin, first in r²SCAN (500 eV) from distorted starts and from the neighbouring charges' structures, and then in HSE06 (450 eV) from the best of those, at Γ. Spin–orbit coupling and zero-point motion are left out. Charged cells have Kumagai and Oba's correction, and vertical levels that of Gake et al., both in our own code, with the film's dielectric constants from perturbation theory in r²SCAN, at Γ in one to three of its cells. A carrier that is trapped away from the defect gets a point charge of its own, even in a neutral cell. Where such a neutral has one pair and no spin, the defect's point charge is shifted by the dipole of the ions' moves. With a distant carrier the correction is rough, and can be off by more than the error stated below.", "known_error": "In our tests, mostly on vacancies, H and main-group guests in oxides and nitrides, a site's thermodynamic level in HSE06 moved by 0.05 eV in VASP at the same structures (root mean square), by 0.2 in a cell four times as large, and by 0.2 with 60% more starts, which moved a mean of six sites by 0.1. Most hardly moved, and a few by 1 eV or more. Those starts moved HSE06's vertical levels by 0.4 eV, and formation energies in both HSE06 and r²SCAN by 0.2, apart from two sites in Si₃N₄. Where we compared them, HSE06's gaps of such cells lay from about 1.5 eV under measured ones (SiO₂ and AlN) to about 1 over (Nb₂O₅), so whether a level near an edge is in a real film's gap isn't settled.", "check_against_measurements": "In HSE06, eleven vertical levels in amorphous oxides were 0.9 eV from measured absorption, photoemission and detrapping energies (root mean square), which misses our bar of 0.6, though an absorption also has the attraction that these leave out. The error in a change was 1.2 eV, against 2.1 for predicting none. HSE06's thermodynamic levels in two silicate glasses failed against redox potentials in melts: under 80% of pairs were in order, and changes were worse than predicting none. A melt compensates each charge and these cells don't, and the errors follow the defect's charge, by about 1 eV for each unit.", "definitions": "A level is the Fermi level at which two relaxed charges are equal in energy, whatever barrier lies between them. A vertical level keeps the atoms of its first charge, and has no attraction between electron and hole. Each method's edges are its own highest filled and lowest empty levels of the same cell with nothing added. They can be tail states, and they and the film's own traps can lie on the miscoordinated atoms that a fast quench leaves. U is the level at which a charge gains an electron less that at which it loses one. It is given only at sites where every carrier is on or beside the defect, so its mean needn't be the difference of the mean levels. A carrier counts as spread if under about half of it lies in a sphere of 15 atoms' volume. So small a cell can't hold a shallow, hydrogen-like state. A state with no unpaired electron is spin-restricted. Some vertical levels' final states were also tried with two unpaired electrons, of parallel or opposed spins, and the lowest that is on or beside the defect counts. Each method has its own state of each charge, which is the lowest that it found before any correction, except that one with a spread carrier has to be 0.7 eV lower to count, and one with a carrier trapped elsewhere 0.5 eV. Charges that weren't tried can be lower, as the film itself can trap further carriers. A bond is any contact within 0.45 Å of the covalent radii's sum that no third atom bridges at over 80°. But two cations, or two anions, that have two N or O neighbours in common count as bonded only if they share a filled orbital near the gap. Formation energies have the Fermi level at the method's own valence edge, and exchange atoms with Cl₂ molecules. They leave out what the glass itself gained, where undoing the defect shows a gain.", "charges_tried": ["+1", "0", "−1"], "sites": 6, "levels": [{"charges": "+1/0", "above_valence_edge_in_hse06_ev": null, "below_conduction_edge_in_hse06_ev": null, "above_valence_edge_by_site_in_hse06_ev": [2.39, 2.11, 2.74, 1.55, null, 2.62], "above_valence_edge_where_all_carriers_are_on_or_beside_the_defect_in_hse06_ev": null, "above_valence_edge_in_r2scan_ev": null, "notes_on_hse06": ["At 1 of the 6 sites there is no value, as at charge +1 two holes may do better in the bond that they make in the cell with nothing added, which the search didn't settle.", "At 1 of the 6 sites a carrier lies mainly on the film's atoms beyond the defect's first neighbours at charge +1, in a trap that the film has anyway or that the defect made."]}, {"charges": "0/−1", "above_valence_edge_in_hse06_ev": {"mean": 1.37, "standard_deviation": 0.36, "sites": 6}, "below_conduction_edge_in_hse06_ev": {"mean": 3.84, "standard_deviation": 0.37, "sites": 6}, "above_valence_edge_by_site_in_hse06_ev": [1.08, 1.42, 1.61, 1.13, 1.03, 1.95], "above_valence_edge_in_r2scan_ev": {"mean": 0.64, "standard_deviation": 0.28, "sites": 6}, "notes_on_hse06": ["At 1 of the 6 sites the spin changes on the atoms beside the Cl, and hardly on the Cl itself."]}, {"charges": "+1/−1", "above_valence_edge_in_hse06_ev": null, "below_conduction_edge_in_hse06_ev": null, "above_valence_edge_by_site_in_hse06_ev": [1.73, 1.76, 2.18, 1.34, null, 2.28], "above_valence_edge_where_all_carriers_are_on_or_beside_the_defect_in_hse06_ev": null, "above_valence_edge_in_r2scan_ev": null, "notes_on_hse06": ["At 1 of the 6 sites there is no value, as at charge +1 two holes may do better in the bond that they make in the cell with nothing added, which the search didn't settle.", "At 1 of the 6 sites a carrier lies mainly on the film's atoms beyond the defect's first neighbours at charge +1, in a trap that the film has anyway or that the defect made."]}], "vertical_levels": [{"from_charge": "+1", "to_charge": "0", "above_valence_edge_in_hse06_ev": null, "below_conduction_edge_in_hse06_ev": null, "above_valence_edge_by_site_in_hse06_ev": [null, 5.06, null, 4.92, null, null], "notes_on_hse06": ["At 4 of the 6 sites there is no value, as a carrier lay away from the defect, the orbital nearest the gap wasn't the defect's, the changed state wasn't found on it, a calculation failed, or a relaxed state is in doubt. Any mean leaves such sites out."]}, {"from_charge": "0", "to_charge": "+1", "above_valence_edge_in_hse06_ev": {"mean": 0.0, "standard_deviation": 0.12, "sites": 2}, "below_conduction_edge_in_hse06_ev": {"mean": 5.25, "standard_deviation": 0.27, "sites": 2}, "above_valence_edge_by_site_in_hse06_ev": [null, -0.09, 0.09, null, null, null], "notes_on_hse06": ["At 4 of the 6 sites there is no value, as a carrier lay away from the defect, the orbital nearest the gap wasn't the defect's, the changed state wasn't found on it, a calculation failed, or a relaxed state is in doubt. Any mean leaves such sites out.", "At 1 of the 6 sites it lies within the valence band."]}, {"from_charge": "0", "to_charge": "−1", "above_valence_edge_in_hse06_ev": {"mean": 3.01, "standard_deviation": 0.46, "sites": 6}, "below_conduction_edge_in_hse06_ev": {"mean": 2.2, "standard_deviation": 0.48, "sites": 6}, "above_valence_edge_by_site_in_hse06_ev": [2.53, 3.0, 3.56, 2.75, 2.63, 3.58]}, {"from_charge": "−1", "to_charge": "0", "above_valence_edge_in_hse06_ev": {"mean": 0.23, "standard_deviation": 0.03, "sites": 2}, "below_conduction_edge_in_hse06_ev": {"mean": 5.02, "standard_deviation": 0.12, "sites": 2}, "above_valence_edge_by_site_in_hse06_ev": [null, 0.24, 0.21, null, null, null], "notes_on_hse06": ["At 4 of the 6 sites there is no value, as a carrier lay away from the defect, the orbital nearest the gap wasn't the defect's, the changed state wasn't found on it, or a calculation failed. Any mean leaves such sites out."]}], "u_by_charge_in_hse06_ev": {"0": null}, "states_in_hse06": [{"charge": "+1", "sites_by_where_its_carriers_lie": null, "sites_where_it_is_the_lowest_of_the_charges_tried_somewhere_in_the_gap": 5, "sites_where_the_lowest_charge_is_unknown_as_one_has_no_energy": 1, "sites_by_unpaired_electrons": null, "sites_with_a_new_bond_between_anions": null, "bonds_of_the_added_Cl": null, "formation_energy_in_hse06_ev": null, "formation_energy_in_r2scan_ev": null}, {"charge": "0", "sites_by_where_its_carriers_lie": {"on or beside the defect": 6}, "sites_where_it_is_the_lowest_of_the_charges_tried_somewhere_in_the_gap": 0, "sites_where_the_lowest_charge_is_unknown_as_one_has_no_energy": 1, "sites_by_unpaired_electrons": {"1": 6}, "sites_by_element_with_most_spin": {"O": 6}, "spin_on_the_added_Cl_where_the_state_has_unpaired_electrons": {"mean": 0.26, "standard_deviation": 0.11, "sites": 6}, "bonds_of_the_added_Cl": {"Zr": {"mean_number": 2.8, "mean_length_angstrom": 2.73}}, "formation_energy_in_hse06_ev": {"mean": 1.89, "standard_deviation": 0.43, "sites": 6}, "formation_energy_in_r2scan_ev": {"mean": 1.47, "standard_deviation": 0.5, "sites": 6}}, {"charge": "−1", "sites_where_it_is_the_lowest_of_the_charges_tried_somewhere_in_the_gap": 5, "sites_where_the_lowest_charge_is_unknown_as_one_has_no_energy": 1, "sites_by_unpaired_electrons": {"0": 6}, "bonds_of_the_added_Cl": {"Zr": {"mean_number": 3.2, "mean_length_angstrom": 2.72}}, "formation_energy_in_hse06_ev": {"mean": 3.26, "standard_deviation": 0.62, "sites": 6}, "formation_energy_in_r2scan_ev": {"mean": 2.11, "standard_deviation": 0.63, "sites": 6}}], "film": {"cells": 6, "atoms_in_a_cell": {"O": 72, "Zr": 36}, "atoms_of_all_its_cells_by_number_of_bonds_in_r2scan": {"O": {"2": 12, "3": 262, "4": 156, "5": 2}, "Zr": {"5": 6, "6": 79, "7": 109, "8": 21, "9": 1}}, "density_in_r2scan_rvv10_g_per_cm3": 5.51, "static_dielectric_constant_in_r2scan": 21.55, "electronic_dielectric_constant_in_r2scan": 4.72, "gap_in_hse06_ev": 5.21, "gap_in_r2scan_ev": 4.05, "cells_found_to_trap_one_hole_stably_with_nothing_added_in_hse06": "6 of 6", "level_of_that_hole_above_valence_edge_in_hse06_ev": {"mean": 0.97, "standard_deviation": 0.06, "sites": 6}, "cells_found_to_trap_one_electron_stably_with_nothing_added_in_hse06": "6 of 6", "level_of_that_electron_above_valence_edge_in_hse06_ev": {"mean": 4.61, "standard_deviation": 0.12, "sites": 6}}, "run_times": ["a batch of r²SCAN relaxations in our DFT code, 110 runs (108 to 109 atoms): 10 to 788 s each on 16 vCPUs (AMD EPYC, Intel Xeon).", "a batch of HSE06 relaxations in our DFT code, 32 runs (2 to 109 atoms): 10 to 582 s each on 16 vCPUs (AMD EPYC).", "a batch of HSE06 single points in our DFT code, 6 runs (109 atoms): 39 to 324 s each on 16 vCPUs (AMD EPYC).", "a further HSE06 single point in our DFT code, 2 runs (109 atoms): 196 to 202 s each on 8 vCPUs (Intel Xeon)."]}